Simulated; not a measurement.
{"formula": "C3H16N6O2S3", "space_group": "C2/c", "property": "effective masses", "method": {"name": "r²SCAN+rVV10 without spin–orbit coupling or phonons, as the bare bands' conductivity masses, averaged over each edge's carriers at 300 K", "program": "The DFT code and BoltzTraP2 26.3.1"}, "notes": ["A carrier's mass is the harmonic mean over directions.", "The distance to the next band is the least at one k-point, among the states within 0.1 eV of the edge.", "A density-of-states mass gives the effective density of states at 300 K, and can lie under the conductivity mass where a band isn't parabolic.", "Values are capped at 50 mₑ. A heavier mass is only rough, and the interpolation's noise can make it far too light.", "Coordinates of k are in the reciprocal axes of the conventional cell.", "The remaining notes are on the crystal's structure and ground state.", "In a crystal of molecules, the gap in r²SCAN+rVV10 was typically 35 to 45% narrower than by G₀W₀ in our tests."], "values": {"electron_mass_mₑ": 3.6, "electron_masses_by_direction_mₑ": {"normal to the bc plane": 2.3, "along b": 2.9, "along c": 14}, "electron_density_of_states_mass_mₑ": 6.4, "effective_density_of_conduction_states_at_300_K_per_cm3": 4.1e+20, "conduction_bottom_at": "near k = (0.33, 0.28, 0.37)", "distance_to_the_next_conduction_band_eV": 0.03, "hole_mass_mₑ": 22, "hole_masses_by_direction_mₑ": {"along b": 15, "along a": 16, "normal to the ab plane": "over 50"}, "hole_density_of_states_mass_mₑ": 17, "effective_density_of_valence_states_at_300_K_per_cm3": 1.7e+21, "valence_top_at": "zone-boundary point k = (0, 1, 0)", "distance_to_the_next_valence_band_eV": 0.0}, "structure": {"cell": {"a": 7.912, "b": 8.72, "c": 16.414, "beta": 88.11}, "sites": [["C", "4e", 0, 0.1841, 0.25], ["C", "8f", 0.1251, 0.1386, 0.5637], ["H", "8f", 0.0079, 0.2257, 0.0305], ["H", "8f", 0.1122, 0.3987, 0.1181], ["H", "8f", 0.127, 0.0109, 0.7794], ["H", "8f", 0.1441, 0.086, 0.4434], ["H", "8f", 0.1952, 0.4762, 0.9624], ["H", "8f", 0.2115, 0.464, 0.3606], ["H", "8f", 0.2364, 0.1612, 0.2953], ["H", "8f", 0.2725, 0.3137, 0.0873], ["O", "8f", 0.1725, 0.3677, 0.0678], ["N", "8f", 0.084, 0.1515, 0.4862], ["N", "8f", 0.1308, 0.1055, 0.2771], ["N", "8f", 0.2442, 0.0377, 0.5823], ["S", "4e", 0, 0.3816, 0.25], ["S", "8f", 0.0244, 0.2461, 0.6382]], "relaxed_in": "r²SCAN+rVV10", "starting_structure": "a calculated one from the Materials Project"}, "ground_state": {"method": "r²SCAN+rVV10", "program": "dft", "energy_above_hull_meV_per_atom": 30, "magnetic_order": "none"}, "notes_on_the_results": {"notes": ["Holes, whose edge lies at the zone-boundary point k = (0, 1, 0): 15.1 mₑ along b, 15.7 along a and 130 normal to the ab plane, with a harmonic mean of 21.8. Their density-of-states mass, with all bands and valleys, is 16.8 mₑ. Two bands meet at the edge, to within 5 meV."], "on_the_method": {"known_error": "We have no test on crystals of molecules or on bands as narrow as its electrons' and holes', whose masses depend strongly on the functional, and whose real carriers often hop as small polarons."}}, "run_times": {"this_property": ["r²SCAN+rVV10 single point with band energies, 7 runs (60 atoms, 16 k-points): from 9 s (bands at 15 k-points) to 47 s (bands at 320 k-points) on 16 vCPUs (AMD EPYC), summing to 3.2 min.", "BoltzTraP2, band interpolation and Boltzmann transport (60 atoms, 11 bands, 476 irreducible k-points): 16 s on 4 vCPUs (AMD EPYC).", "Together these used 53 vCPU-minutes."]}}